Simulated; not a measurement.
{"formula": "NaZnCrCl6", "space_group": "P-31c", "property": "band gap", "method": {"name": "HSE06, without phonons or spin–orbit coupling", "program": "dft", "known_error": "In our tests on 44 magnetic insulators of 3d metals, HSE06 missed the measured gap, mostly an edge of absorption, by 0.7 eV on average, and was usually too wide."}, "notes": ["Whether the gap is direct is judged in the zone of the magnetic cell, which is twice as large as the crystal's primitive cell and folds its bands.", "Excitations within a partly filled d shell can absorb light far below this gap.", "The remaining notes are on the crystal's structure and ground state.", "r²SCAN+U can choose the wrong magnetic order, or give one to a crystal that really has none."], "caution": "The crystal's structure or ground state is in some doubt; see the notes after the results.", "values": {"band_gap_eV": 4.11, "gap_type": "direct", "least_direct_gap_eV": 4.11, "sizes_of_the_largest_moments_within_atomic_spheres_μB": {"Cr": 2.77}}, "structure": {"cell": {"a": 6.216, "c": 12.223}, "sites": [["Na", "2b", 0, 0, 0], ["Zn", "2c", "1/3", "2/3", 0.25], ["Cr", "2d", "2/3", "1/3", 0.25], ["Cl", "12i", 0.0114, 0.3676, 0.639]], "relaxed_in": "r²SCAN+U (U = 1 eV on Cr)", "starting_structure": "a calculated one from the Alexandria database"}, "ground_state": {"method": "r²SCAN+U", "program": "dft", "energy_above_hull_meV_per_atom": 21, "band_gap_eV": 2.89, "magnetic_order": "antiferromagnetic", "kind_of_order_is_decided_in_this_method": false}, "notes_on_the_results": {"notes": ["The remaining notes are on the crystal's structure and ground state.", "The magnetic order is undecided, since the lowest states are too close to rank with confidence."]}, "run_times": {"this_property": ["HSE06 single point with band energies (36 atoms, 8 k-points, bands at 5 k-points, spin-polarised): 2.1 min on 32 vCPUs (Intel Xeon)."]}}